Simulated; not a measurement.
{"formula": "Sc3ZrBi2", "space_group": "P-4m2", "property": "plasma frequency and Fermi velocity", "method": {"name": "r²SCAN", "program": "The DFT code and BoltzTraP2 26.3.1", "known_error": "In our tests on 28 metals, its plasma frequencies missed the measured ones by 13% in the median and were mostly too high, most of all in the magnets Fe and FeSn, at 1.7 and 2.6 times the measured."}, "notes": ["BoltzTraP2 interpolated the bands from 180 irreducible k-points. The sums over the Fermi surface are at 300 K, without spin–orbit coupling. The plasma frequency is Drude's, unscreened. All electrons are taken to have one mean free path λ, which isn't calculated. Correlations that make electrons heavier are left out.", "These are the figures of the magnetic order that is given, and can change much with that order.", "The remaining notes are on the crystal's structure and ground state.", "r²SCAN can give a metal moments that are too large, or that the real one lacks, and can choose the wrong order."], "caution": "The crystal's structure or ground state is in some doubt; see the notes after the results.", "structure": {"cell": {"a": 4.291, "c": 7.983}, "sites": [["Sc", "1a", 0, 0, 0], ["Sc", "2g", 0, 0.5, 0.3402], ["Zr", "1b", 0.5, 0.5, 0], ["Bi", "2g", 0, 0.5, 0.7159]], "relaxed_in": "r²SCAN", "starting_structure": "a calculated one from the Alexandria database"}, "values": {"plasma_frequency_eV": 2.4, "rms_fermi_velocity_1e5_m_per_s": 2.52, "resistivity_times_mean_free_path_1e-16_ohm_m2": 22.7, "lowest_plasma_frequency_eV": 0.92, "highest_plasma_frequency_eV": 2.86, "resistivity_times_mean_free_path_along_best_axis_1e-16_ohm_m2": 16.1, "resistivity_times_mean_free_path_along_worst_axis_1e-16_ohm_m2": 126}, "ground_state": {"method": "r²SCAN", "program": "dft", "energy_above_hull_meV_per_atom": 20, "magnetic_order": "antiferromagnetic", "kind_of_order_is_decided_in_this_method": false}, "notes_on_the_results": {"notes": ["The plasma frequency is 2.86 eV in the ab plane and 0.92 along c, with a root mean square of 2.40. On their own k-mesh, these sums have 0.85 states per eV and atom at the Fermi level.", "The resistivity times λ is 16.1 × 10⁻¹⁶ Ω m² in the ab plane and 126 along c, with a harmonic mean of 22.7.", "The remaining notes are on the crystal's structure and ground state.", "The magnetic order is undecided, since the lowest states are too close to rank with confidence."]}, "run_times": {"this_property": ["r²SCAN single point with band energies, 5 runs (12 atoms, 288 k-points, spin-polarised): from 30 s (bands at 40 k-points) to 1.8 min (bands at 320 k-points) on 16 vCPUs (AMD EPYC), summing to 5.6 min.", "BoltzTraP2, band interpolation and Boltzmann transport, 3 runs (12 atoms, 16 bands): from 4 s (84 irreducible k-points) to 6 s (180 irreducible k-points) on 4 vCPUs (AMD EPYC), summing to 15 s.", "Together these used 91 vCPU-minutes."]}}